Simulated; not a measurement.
{"formula": "C8H22Br2Si3", "space_group": "C2/c", "property": "Bader charges", "method": {"name": "r²SCAN+rVV10, with Bader's analysis of the density", "program": "our DFT code", "known_error": "In our tests on over 100 crystals, our DFT code's and VASP's mean charges of an element differed by 0.01 e in the median, and by about 0.3 e at most, in perchlorates, where our DFT code's match a calculation with all the electrons."}, "notes": ["Sites are numbered by element in the order of the structure's list, and are given only where an element's atoms differ by 0.05 e or more.", "A Bader charge is not an oxidation state: in a salt it's usually smaller, and in an alloy it also counts how the atoms share the space.", "Our own script averages the atoms' charges, and gives any maximum of the density on a bond between two like atoms of a non-metal or metalloid to those atoms.", "The remaining notes are on the crystal's structure and ground state.", "In a crystal of molecules, the gap in r²SCAN+rVV10 was typically 35 to 45% narrower than by G₀W₀ in our tests."], "values": {"mean_charges_e": {"Si": 1.94, "C": -0.77, "H": 0.03, "Br": -0.19}, "charges_of_unlike_sites_e": {"Si1": 1.15, "Si2": 2.33, "C1": -0.72, "C2": -0.78, "C3": -0.79, "C4": -0.79, "H1": 0.08, "H2": 0.08, "H3": 0.02, "H4": 0.0, "H5": 0.03, "H6": 0.02, "H7": 0.03, "H8": 0.03, "H9": 0.02, "H10": 0.02, "H11": 0.02}, "mean_basin_volumes_Å3": {"Si": 10.0, "C": 13.8, "H": 7.1, "Br": 38.1}}, "structure": {"cell": {"a": 17.153, "b": 7.749, "c": 11.953, "beta": 109.41}, "sites": [["Si", "4e", 0, 0.227, 0.25], ["Si", "8f", 0.1175, 0.0543, 0.272], ["C", "8f", 0.0105, 0.3744, 0.3801], ["C", "8f", 0.0797, 0.1258, 0.6614], ["C", "8f", 0.1602, 0.034, 0.9263], ["C", "8f", 0.2, 0.1803, 0.237], ["H", "8f", 0.01, 0.3075, 0.4599], ["H", "8f", 0.037, 0.4743, 0.1411], ["H", "8f", 0.0314, 0.202, 0.679], ["H", "8f", 0.0542, 0.073, 0.5718], ["H", "8f", 0.1301, 0.213, 0.6628], ["H", "8f", 0.1136, 0.1049, 0.9517], ["H", "8f", 0.1763, 0.2465, 0.1516], ["H", "8f", 0.1846, 0.0694, 0.4907], ["H", "8f", 0.2106, 0.1238, 0.932], ["H", "8f", 0.2257, 0.2775, 0.3055], ["H", "8f", 0.2501, 0.0947, 0.2343], ["Br", "8f", 0.1171, 0.5002, 0.9279]], "relaxed_in": "r²SCAN+rVV10", "starting_structure": "a measured one from the Crystallography Open Database"}, "ground_state": {"method": "r²SCAN+rVV10", "program": "our DFT code", "energy_above_hull_meV_per_atom": 124, "magnetic_order": "none"}, "notes_on_the_results": {"notes": ["The remaining notes are on the crystal's structure and ground state.", "Its volume ends 7% smaller than in the measured structure from which it began. The calculation leaves out thermal and zero-point expansion."]}, "run_times": {"this_property": ["Our DFT code, r²SCAN+rVV10 single point with Bader charges (70 atoms, 72 k-points): 44 s on 16 vCPUs (AMD EPYC)."]}}